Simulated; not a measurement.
{"formula": "Sc2WO6", "space_group": "P4_2/mnm", "property": "point defect", "of": {"defect": "Mn on Sc's site"}, "method": {"name": "HSE06 supercell at one k-point, with the atoms held where r²SCAN left them after a search in PBEsol, and corrected for its size", "program": "VASP 6.6.1, with our DFT code for the band gap and the permittivities, and pydefect 0.10.1 for the correction", "known_error": "Twelve levels of V to Ni in five semiconductors, none an oxide or halide, lay 0.2 eV too near the valence band on average and up to 0.75."}, "notes": ["Only the nearest neighbours are listed, so longer bonds may be left out.", "In such a compound of W, HSE06's gap may be too wide as well as too narrow, and the levels' depths err with it.", "The remaining notes are on the crystal's structure and ground state.", "The gap in r²SCAN is typically 20 to 30% too narrow, by our tests.", "With spin–orbit coupling a gap in r²SCAN is usually too narrow, so it needn't be nearer the real one than the gap without."], "caution": "Some of these results are doubtful; see the notes after them.", "structure": {"cell": {"a": 4.755, "c": 9.333}, "sites": [["Sc", "4e", 0, 0, 0.3336], ["W", "2a", 0, 0, 0], ["O", "4f", 0.2875, 0.2875, 0], ["O", "8j", 0.3102, 0.3102, 0.347]], "relaxed_in": "r²SCAN", "starting_structure": "a calculated one from the Alexandria database"}, "values": {"host_band_gap_eV": 3.93, "stable_charges": null, "transition_levels": [{"charges": "+3/+1", "above_valence_band_eV": null, "below_conduction_band_eV": null}, {"charges": "+1/0", "above_valence_band_eV": null, "below_conduction_band_eV": null}, {"charges": "0/-1", "above_valence_band_eV": null, "below_conduction_band_eV": null}]}, "ground_state": {"method": "r²SCAN", "program": "our DFT code", "energy_above_hull_meV_per_atom": 9, "magnetic_order": "none"}, "notes_on_the_results": {"notes": ["Charges from +4 to −2 were calculated, in a supercell of 72 atoms whose images lie 9.5 Å apart. There, at one mean-value k-point, away from Γ, VASP relaxed 41 defect structures with PBEsol, and then, with r²SCAN, the best at each charge that the defect held. A relaxation stops, often at its first step in the second functional, once it is predicted to gain under 4 meV more in the first or 8 meV in the second, and that gain is counted. One that runs out of steps may have up to 50 meV left. The size correction (after Kumagai and Oba) uses a static permittivity of 34.", "VASP then ran HSE06 on eight of the defect's structures and on the perfect cell, with the atoms held. Those are the states that were stable in r²SCAN or might become so, with any other spin that lay lowest in PBEsol but that neither of the two could hold, and the hybrid hasn't tested any other charge. The valence-band top is the perfect cell's highest level, moved by r²SCAN's step from its k-point to the true top, and the gap of 3.9 eV is HSE06's by our DFT code. These values leave out spin–orbit coupling, which narrows the ground state's gap by 0.10 eV.", "As the Fermi level rises through the gap, the defect's charge seems to go from +3 to +1, then 0, then −1. (+3/+1) isn't settled, and came out 0.34 eV above the valence-band top and 3.59 eV below the conduction-band bottom. It takes more than one electron at once, but there the charge +2 lies 0.01 eV higher, so near that a negative U isn't shown. (+1/0) isn't settled, and came out 1.33 eV above the valence-band top and 2.60 eV below the conduction-band bottom. (0/−1) isn't settled, and came out 2.04 eV above the valence-band top and 1.89 eV below the conduction-band bottom.", "Counting from the valence-band top, the study from r²SCAN's energies, in the same gap, has (+3/+2) at 0.39 eV; (+2/+1) at 0.49 eV; (+1/0) at 1.88 eV; (0/−1) at 2.31 eV.", "At a charge of +3, with one unpaired electron and 60% of the atoms' spin on one Mn, it has 6 O at 1.86 to 2.02 Å, where Sc had 6 O at 2.10 Å. At a charge of +1, with three unpaired electrons and 94% of the atoms' spin on one Mn, it has 6 O at 1.90 to 2.01 Å, where Sc had 6 O at 2.10 Å. At a charge of 0, with four unpaired electrons and 93% of the atoms' spin on one Mn, it has 6 O at 1.96 to 2.11 Å, where Sc had 6 O at 2.10 Å. At a charge of −1, with five unpaired electrons and 93% of the atoms' spin on one Mn, it has 6 O at 2.07 to 2.17 Å, where Sc had 6 O at 2.10 Å.", "In HSE06 some of the charge is in a band at a charge of −2, so that state is left out.", "At a charge of +3, HSE06 leaves a force of 1.7 eV/Å, net of any in the perfect cell, on an atom, so that state might gain up to some tenths of an eV by relaxing.", "Where Mn has a partly filled d or f shell, its levels are less sure, since its structures and spins come from semilocal functionals, and a hybrid too can misplace such a shell. At a charge of +3 the host's own atoms have taken moments in the hybrid, which the runs without spin lack. That can make it far too stable, so these levels and energies can't be trusted.", "These further numbers aren't settled. A state at a charge of −2 isn't counted, since some of the charge is in a band. If it is counted, then by HSE06's own states, at +4, +3, +2, +1, 0, −1 and −2, (−1/−2) lies 0.05 eV below the conduction-band bottom. The energy of so spread an electron depends on the cell. At its one k-point, the perfect crystal's lowest empty level lies 0.00 eV above the conduction-band bottom, and the electron gains up to 0.16 eV by exchange with itself.", "The remaining notes are on the crystal's structure and ground state.", "The crystal lies 9 meV per atom above another structure of this formula, one built by analogy with a form of Sc₂TeO₆, in space group P321."]}, "run_times": {"this_property": ["Our DFT code, r²SCAN single point (18 atoms, 75 k-points): 6 s on 4 vCPUs (AMD EPYC).", "Our DFT code, HSE06 single point with band energies (18 atoms, 75 k-points, bands at 3 k-points): 92 s on 16 vCPUs (AMD EPYC).", "Our DFT code, r²SCAN single point with band energies (18 atoms, 108 k-points, bands at 4 k-points): 9 s on 4 vCPUs (AMD EPYC).", "Our DFT code, r²SCAN DFPT Γ-point phonons, permittivity and Born charges with their ground state (18 atoms, 64 k-points, further k-points of its own for the field's response): 36 s on 16 vCPUs (AMD EPYC).", "pydefect, finite-size charge corrections, 51 runs: 2 to 4 s each on 4 vCPUs, summing to 2.4 min.", "Its runs, timed or not, include those on the perfect crystal, and the semilocal search for the defect's structures."]}}